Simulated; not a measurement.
{"formula": "CsSr2Nb3O10", "space_group": "P4/mmm", "property": "surface energy and band edges", "of": {"face": "(1 0 1)", "termination": "half a plane of O, with O at 0.40 Å and Sr at 0.55 Å beneath it as cut"}, "method": {"name": "r²SCAN on a slab, with HSE06 for the band edges that are marked so", "program": "dft", "known_error": "In our tests on ten faces, ionisation energies were on average 0.4 eV off in HSE06 and 0.8 in r²SCAN, and up to 1.1 and 1.7 too low (MgO), and seven faces' affinities 0.3 and 0.4 eV off on average, and up to 0.9 and 1.2; the surface energy is untested."}, "notes": ["The band edges are the crystal's own, and leave out the face's states in the gap.", "The cut leaves half of one plane on each side, and a face that ends in a whole plane can have very different values.", "The cut breaks 15.9 Sr–O (2.62 to 2.97 Å), 6.4 Cs–O (3.21 Å) and 4.8 Nb–O (1.97 to 2.01 Å) bonds per nm², for the two new faces together.", "The slab is bare and stoichiometric. A learned potential (PET-OMat) chose its cut and starting positions, from which r²SCAN relaxed it, with its middle held. A reconstruction may have been missed.", "The remaining notes are on the crystal's structure and ground state.", "The gap in r²SCAN is typically 20 to 30% too narrow, by our tests."], "caution": "Some of these results are doubtful; see the notes after them.", "values": {"surface_energy_J_per_m2": 0.82, "ionisation_energy_eV": 5.92, "electron_affinity_eV": 3.95, "ionisation_energy_hse06_eV": 6.67, "electron_affinity_hse06_eV": 3.78, "gap_at_face_eV": 1.83, "filled_surface_states_above_valence_top_eV": 0.14, "tensile_surface_stress_averaged_over_directions_N_per_m": 0.9, "outer_atoms_move_out_from_slab_middle_A": {"O": -0.09}}, "structure": {"cell": {"a": 3.944, "c": 15.415}, "sites": [["Cs", "1a", 0, 0, 0], ["Sr", "2g", 0, 0, 0.3562], ["Nb", "1d", 0.5, 0.5, 0.5], ["Nb", "2h", 0.5, 0.5, 0.2178], ["O", "2e", 0, 0.5, 0.5], ["O", "2h", 0.5, 0.5, 0.1036], ["O", "2h", 0.5, 0.5, 0.3736], ["O", "4i", 0, 0.5, 0.2443]], "relaxed_in": "r²SCAN", "starting_structure": "a calculated one from the Materials Project", "slab": {"atoms": 160, "thickness_A": 19.1, "surface_cell": {"a": 7.89, "b": 15.91, "gamma": 90.0}}}, "ground_state": {"method": "r²SCAN", "program": "dft", "energy_above_hull_meV_per_atom": 0, "magnetic_order": "none"}, "notes_on_the_results": {"notes": ["Relaxing moves O atoms by up to 2.2 Å, so the values are of a face that has rearranged, and may no longer end as it was cut.", "Relaxed in a learned potential, the crystal itself gains a little by distorting, which may have lowered this surface energy by up to 0.07 J/m².", "The surface stress isn't converged with thickness: a thinner slab gives 1.2 N/m."]}, "run_times": {"this_property": ["The learned potential PET-OMat, first guess at the structure, which DFT may not use (16 atoms): 14 s on 4 vCPUs (AMD EPYC).", "The learned potential PET-OMat, screening and relaxations of candidate slabs, 5 runs (at most 128 atoms): from 1.8 min (1 face) to 9.5 min (13 faces) on 16 vCPUs, summing to 26 min.", "r²SCAN single point, 16 runs: from 20 s (96 atoms, 2 k-points, cell with vacuum) to 4.1 min (96 atoms, 42 k-points, cell with vacuum) on 16 vCPUs, summing to 24 min.", "r²SCAN single point, 6 runs: from 12 s (16 atoms, 84 k-points) to 24 s (32 atoms, 48 k-points) on 4 vCPUs (AMD EPYC), summing to 98 s.", "r²SCAN relaxation in a fixed cell, 6 runs (cell with vacuum): from 26 s (48 atoms, 5 k-points, 8 steps) to 11 min (80 atoms, 12 k-points, 14 steps) on 16 vCPUs, summing to 20 min.", "r²SCAN single point with band energies, 3 runs (cell with vacuum): from 2.8 min (80 atoms, 16 k-points, bands at 21 k-points) to 6.0 min (192 atoms, 6 k-points, bands at 10 k-points) on 16 vCPUs, summing to 12 min.", "r²SCAN single point with band energies (16 atoms, 36 k-points, bands at 1 k-point): 7 s on 4 vCPUs (AMD EPYC).", "HSE06 single point with band energies (16 atoms, 36 k-points, bands at 2 k-points): 12 s on 16 vCPUs (AMD EPYC).", "HSE06 single point (96 atoms, 2 k-points, cell with vacuum): 5.1 min on 16 vCPUs (AMD EPYC).", "Together these used 24 vCPU-hours.", "These runs were for 5 cuts of its faces together."]}}